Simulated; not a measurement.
{"formula": "Rb2CeCl4F2", "space_group": "C2/m", "property": "orbital make-up of the electronic states", "method": {"name": "r²SCAN+rVV10, with Löwdin's projections of the states", "program": "our DFT code", "known_error": "In our tests on 61 crystals, our DFT code and VASP agreed within 0.05 eV on a centre and 1 point on a share nine times in ten, but another choice of orbitals often changes a share by 10 to 60% of itself, and typically moves a centre by 0.1 eV, or by 0.3 for an early metal's d and 0.7 for a metal's p."}, "notes": ["Our DFT code projects the states on free atoms' orbitals, made orthogonal by Löwdin's method, and our own script averages over energy, so counts and shares are approximate.", "A shell's centre is the mean energy of the middle 80% of its filled states, over all its element's atoms, and its marks are the means around their 10% and 90% points. Its count includes its share of the bonds, so a formally empty shell has one too.", "What a shell has below the lowest energy that is counted, as in the 2s bands of N, O and F, is left out, so its count can be short.", "Energies are from the valence-band top, and states are counted down to −12 eV, or −17 for Rb 4p. A shell may have gaps between its marks, so its centre is a mean and needn't be a level. Weight in a distant band can pull a mark far out, and the centre too.", "The shares of the highest filled and the lowest empty state are means over any states that are degenerate with them. Those within 0.3 eV can differ, since a flatter band nearby can outweigh that state.", "The rest of the states lies in shells that aren't named, such as most elements' outer s, or in no orbital, as between the atoms. Most metals' empty p shells aren't projected on, so their neighbours' counts and shares take in part of that weight.", "The d shell of Ce is wide enough to take in part of the neighbours' states, so its weight in the filled states can be too high.", "These states are calculated without spin–orbit coupling, which would split Ce 4f and Rb 4p.", "The remaining notes are on the crystal's structure and ground state.", "The gap of a halide in r²SCAN+rVV10 is typically 25 to 35% too narrow, by our tests."], "values": {"filled_shells": {"Rb 4p": {"electrons_per_atom": 6.0, "centre_eV": -8.21, "lower_mark_eV": -8.3, "upper_mark_eV": -8.1}, "Ce 5d": {"electrons_per_atom": 1.4, "centre_eV": -2.32, "lower_mark_eV": -3.5, "upper_mark_eV": -1.0}, "Ce 4f": {"electrons_per_atom": 0.9, "centre_eV": -1.38, "lower_mark_eV": -2.6, "upper_mark_eV": -0.4}, "Cl 3p": {"electrons_per_atom": 5.5, "centre_eV": -0.9, "lower_mark_eV": -1.8, "upper_mark_eV": -0.2}, "F 2p": {"electrons_per_atom": 5.4, "centre_eV": -2.81, "lower_mark_eV": -3.7, "upper_mark_eV": -1.9}}, "shares_within_0.3_eV_of_the_valence_band_top_percent": {"Cl 3p": 95, "Ce 4f": 1, "F 2p": 1, "Ce 5d": 1, "the rest": 1}, "shares_within_0.3_eV_of_the_conduction_band_bottom_percent": {"Ce 4f": 96, "Cl 3p": 3}, "shares_of_the_highest_filled_state_percent": {"Cl 3p": 93, "Ce 4f": 6}, "shares_of_the_lowest_empty_state_percent": {"Ce 4f": 100}}, "structure": {"cell": {"a": 11.466, "b": 7.486, "c": 5.593, "beta": 100.19}, "sites": [["Rb", "4i", 0.3352, 0, 0.6823], ["Ce", "2a", 0, 0, 0], ["Cl", "8j", 0.1053, 0.2587, 0.7904], ["F", "4i", 0.1437, 0, 0.2879]], "relaxed_in": "r²SCAN+rVV10", "starting_structure": "a calculated one from the Alexandria database"}, "ground_state": {"method": "r²SCAN+rVV10", "program": "our DFT code", "energy_above_hull_meV_per_atom": 21, "magnetic_order": "none"}, "notes_on_the_results": {"notes": ["The highest energy at which Rb 4p holds most of the states is −8.09 eV, and the next band begins 4.30 eV above that."]}, "run_times": {"this_property": ["Our DFT code, r²SCAN+rVV10 single point with density of states (9 atoms, 80 k-points, 810-point k-mesh for the density of states): 21 s on 16 vCPUs (Intel Xeon)."]}}